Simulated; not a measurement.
{"formula": "PtSbTe4", "space_group": "P2/m", "property": "orbital make-up of the electronic states", "method": {"name": "r²SCAN+rVV10, with Löwdin's projections of the states", "program": "our DFT code", "known_error": "In our tests on 61 crystals, our DFT code and VASP agreed within 0.05 eV on a centre and 1 point on a share nine times in ten, but another choice of orbitals often changes a share by 10 to 60% of itself, and typically moves a centre by 0.1 eV, or by 0.3 for an early metal's d and 0.7 for a metal's p."}, "notes": ["Our DFT code projects the states on free atoms' orbitals, made orthogonal by Löwdin's method, and our own script averages over energy, so counts and shares are approximate.", "A shell's centre is the mean energy of the middle 80% of its filled states, over all its element's atoms, and its marks are the means around their 10% and 90% points. Its count includes its share of the bonds, so a formally empty shell has one too.", "Energies are from the Fermi level, and states are counted down to −12 eV, or −17 for Sb 5s, Sb 5p, Te 5s and Te 5p. A shell may have gaps between its marks, so its centre is a mean and needn't be a level. Weight in a distant band can pull a mark far out, and the centre too.", "Densities of states are of both spins, and are converged to about 5%, except beside narrow peaks and in dips. Those at the Fermi level are averaged over about 0.1 eV, so beside a steep edge they take in its tail.", "The rest of the states lies in shells that aren't named, such as most elements' outer s, or in no orbital, as between the atoms. Most metals' empty p shells aren't projected on, so their neighbours' counts and shares take in part of that weight.", "These states are calculated without spin–orbit coupling, which would split Pt 5d, Sb 5p and Te 5p."], "values": {"filled_shells": {"Pt 5d": {"electrons_per_atom": 8.8, "centre_eV": -4.14, "lower_mark_eV": -5.6, "upper_mark_eV": -2.4}, "Sb 5s": {"electrons_per_atom": 1.8, "centre_eV": -9.44, "lower_mark_eV": -13.0, "upper_mark_eV": -2.8}, "Sb 5p": {"electrons_per_atom": 2.9, "centre_eV": null, "lower_mark_eV": null, "upper_mark_eV": -1.7}, "Te 5s": {"electrons_per_atom": 1.9, "centre_eV": -11.62, "lower_mark_eV": -13.1, "upper_mark_eV": -6.5}, "Te 5p": {"electrons_per_atom": 4.1, "centre_eV": -3.33, "lower_mark_eV": -6.3, "upper_mark_eV": -0.8}}, "states_at_the_fermi_level_per_eV_per_atom": 0.38, "mean_states_per_eV_per_atom_in_ranges_from_the_fermi_level": {"−1.5 to 0 eV": 0.49, "−0.3 to 0 eV": 0.39, "0 to 0.3 eV": 0.42, "0 to 1.5 eV": 0.52}, "shares_at_the_fermi_level_percent": {"Te 5p": 71, "Pt 5d": 10, "Sb 5s": 9, "Sb 5p": 4, "Te 5s": 3, "the rest": 3}, "states_at_the_fermi_level_per_eV_per_atom_of_its_element": {"Pt 5d": 0.23, "Sb 5s": 0.2, "Sb 5p": 0.1, "Te 5s": 0.015, "Te 5p": 0.41}}, "structure": {"cell": {"a": 5.769, "b": 4.106, "c": 7.177, "beta": 90.77}, "sites": [["Pt", "1a", 0, 0, 0], ["Sb", "1f", 0, 0.5, 0.5], ["Te", "2m", 0.2904, 0, 0.3076], ["Te", "2n", 0.2565, 0.5, 0.8644]], "relaxed_in": "r²SCAN+rVV10", "starting_structure": "a calculated one from the Alexandria database"}, "ground_state": {"method": "r²SCAN+rVV10", "program": "our DFT code", "energy_above_hull_meV_per_atom": 59, "magnetic_order": "none"}, "notes_on_the_results": {"notes": ["Part of Sb 5p lies far down, among the s bands, which pull its lower mark down to −10.4 eV, and can pull its centre too, which comes out at −4.37 eV, so neither is given as a value.", "Within 1.5 eV of the Fermi level the density of states, per eV and atom and averaged over about 0.1 eV, is highest (0.67) at −1.30 eV. Within 1.5 eV of the Fermi level it is lowest (0.38) at −0.40 eV."]}, "run_times": {"this_property": ["Our DFT code, r²SCAN+rVV10 single point with density of states (6 atoms, 270 k-points, 1,728-point k-mesh for the density of states): 24 s on 16 vCPUs (AMD EPYC)."]}}